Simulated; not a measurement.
{"formula": "La2Co2Sn", "space_group": "Cmmm", "property": "plasma frequency and Fermi velocity", "method": {"name": "r²SCAN", "program": "The DFT code and BoltzTraP2 26.3.1", "known_error": "In our tests on 28 metals, its plasma frequencies missed the measured ones by 13% in the median and were mostly too high, most of all in the magnets Fe and FeSn, at 1.7 and 2.6 times the measured."}, "notes": ["BoltzTraP2 interpolated the bands from 1031 irreducible k-points. The sums over the Fermi surface are at 300 K, without spin–orbit coupling. The plasma frequency is Drude's, unscreened. All electrons are taken to have one mean free path λ, which isn't calculated. Correlations that make electrons heavier are left out.", "These are the figures of the magnetic order that is given, and can change much with that order.", "The remaining notes are on the crystal's structure and ground state.", "r²SCAN puts the magnetic metals Cr, Fe and Co too low in energy beside many of their compounds, so one that has been made can seem unstable, most of all where that element is among its competing phases.", "r²SCAN can give a metal moments that are too large, or that the real one lacks, and can choose the wrong order."], "structure": {"cell": {"a": 3.92, "b": 14.19, "c": 4.271}, "sites": [["La", "4i", 0, 0.1313, 0], ["Co", "4j", 0, 0.2897, 0.5], ["Sn", "2c", 0.5, 0, 0.5]], "relaxed_in": "r²SCAN", "starting_structure": "a calculated one from the Alexandria database"}, "values": {"plasma_frequency_eV": 2.78, "rms_fermi_velocity_1e5_m_per_s": 3.34, "resistivity_times_mean_free_path_1e-16_ohm_m2": 23.1, "lowest_plasma_frequency_eV": 1.87, "highest_plasma_frequency_eV": 3.53, "resistivity_times_mean_free_path_along_best_axis_1e-16_ohm_m2": 15.9, "resistivity_times_mean_free_path_along_worst_axis_1e-16_ohm_m2": 43.2}, "ground_state": {"method": "r²SCAN", "program": "dft", "energy_above_hull_meV_per_atom": 135, "magnetic_order": "antiferromagnetic"}, "notes_on_the_results": {"notes": ["The plasma frequency is 3.53 eV along a, 2.67 along c and 1.87 along b, with a root mean square of 2.78. On their own k-mesh, these sums have 0.63 states per eV and atom at the Fermi level.", "The resistivity times λ is 15.9 × 10⁻¹⁶ Ω m² along a, 22.8 along c and 43.2 along b, with a harmonic mean of 23.1."]}, "run_times": {"this_property": ["r²SCAN single point with band energies, 8 runs (10 atoms, 432 k-points, spin-polarised): from 19 s (bands at 76 k-points) to 1.9 min (bands at 320 k-points) on 16 vCPUs, summing to 6.2 min.", "BoltzTraP2, band interpolation and Boltzmann transport, 4 runs (10 atoms, 14 bands): from 3 s (76 irreducible k-points) to 11 s (1,031 irreducible k-points) on 4 vCPUs (AMD EPYC), summing to 27 s.", "Together these used 1.7 vCPU-hours."]}}